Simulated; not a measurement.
{"formula": "Bi1.75Ru0.25Te3", "space_group": "R-3m", "property": "random alloy", "of": {"alloy": "(Bi1-xRux)2Te3", "x": 0.125}, "method": {"name": "r²SCAN+rVV10 on a special quasirandom cell of 60 atoms, at 0 K and without the entropy of mixing", "program": "The DFT code, and icet 4.0 for the arrangement", "known_error": "We have no test on such alloys, and in our tests on eight alloys of two metals, the mixing energy missed the measured or fitted one by 17 meV per atom on average, and by 48 in Cu–Au."}, "notes": ["In our tests on metals, r²SCAN made strong magnets' moments 14% too large on average, and gave moments to many that have no magnetic order, which can also shift a mixing energy.", "Without a U, r²SCAN's gap in a compound with moments on an open d shell can be several times too narrow, or missing.", "Spin–orbit coupling is left out, though it is strong on Ru, and can change or remove the moments, and with them the order and any gap.", "The cell holds only 3 Ru atoms, so it is a rough stand-in for a random alloy.", "The distances are means over each shared site's 6 nearest atoms."], "caution": "Some of these results are doubtful; see the notes after them.", "values": {"mixing_energy_meV_per_atom": 24.0, "interaction_parameter_eV_per_shared_site": 0.548, "formation_energy_eV_per_atom": -0.21, "net_spin_moment_μB_per_atom": 0.02, "mean_sizes_of_spin_moments_in_atomic_spheres_μB": {"Ru": 0.22}, "density_g_per_cm3": 7.7, "volume_Å3_per_atom": 33.39, "volume_above_vegards_law_percent": 0.2, "mean_nearest_neighbour_distances_Å": {"Bi–Te": 3.16, "Ru–Te": 2.72}}, "structure": {"cell": {"a": 4.339, "c": 30.724}, "sites": [[{"Bi": 0.875, "Ru": 0.125}, "6c", 0, 0, 0.398], ["Te", "3a", 0, 0, 0], ["Te", "6c", 0, 0, 0.2154]], "relaxed_in": "r²SCAN+rVV10", "starting_structure": "one between the relaxed Bi2Te3 and Ru2Te3, both begun in the structure of Bi2Te3, which is a measured one from the Crystallography Open Database"}, "ground_state": {"method": "r²SCAN+rVV10", "program": "dft", "energy_above_hull_meV_per_atom": 76}, "notes_on_the_results": {"notes": ["The cell has no gap in r²SCAN+rVV10, so HSE06 wasn't run.", "By a learned potential, Ru2Te3 would distort in this structure and gain 107 meV per atom. Its energy and volume leave that out, while the alloy's cell was free to distort, so the mixing energy may be too low, and the departure from Vegard's law may be the distortion's.", "Among measured and predicted phases the hull is of another form of Bi2Te3 (R-3m), RuTe2 (Pnnm) and Bi4Te3 (R-3m), and lies 52 meV per atom below the end members in this structure, from which the mixing energy is taken.", "The mixing energy takes the end members on their usual meshes, and would be 24.5 meV per atom with them on the cell's own k-points. In our tests on small cells of metals, the k-points left errors of up to 4 meV per atom in the mixing energy.", "Neither end member was found to have moments, and the cell was started with parallel spins on Ru. Another cell, which was started without spin, gave a mixing energy of 24.1 meV per atom, at x = 0.125. No other start was tried, so a lower state may exist.", "The structure is the supercell's average, in Bi2Te3's symmetry, and the atoms lie up to 0.63 Å from its sites. A learned potential took the relaxation's first steps, and DFT finished it.", "The formation energy is relative to rhombohedral Bi, hcp Ru and trigonal Te."]}, "run_times": {"this_property": ["r²SCAN+rVV10 single point, 3 runs (5 atoms): from 4 s (100 k-points) to 9 s (64 k-points, spin-polarised) on 4 vCPUs, summing to 18 s.", "r²SCAN+rVV10 relaxation, 4 runs (5 atoms): from 3 s (64 k-points, 2 steps) to 19 s (338 k-points, 6 steps) on 4 vCPUs, summing to 34 s.", "r²SCAN+rVV10 single point with band energies, 2 runs (5 atoms, 144 k-points): 6 s (bands at 23 k-points) and 8 s (bands at 94 k-points) on 4 vCPUs (AMD EPYC).", "r²SCAN+rVV10+SOC single point with band energies (5 atoms, 100 k-points, bands at 6 k-points): 7 s on 4 vCPUs (AMD EPYC).", "r²SCAN+rVV10+SOC single point with band energies (5 atoms, 100 k-points, with a search for the band edges over many further k-points): 13 s on 16 vCPUs (AMD EPYC).", "The learned potential PET-MAD, first guess at the structure, which DFT may not use (5 atoms): 14 s on 4 vCPUs (AMD EPYC).", "r²SCAN+rVV10 single point, 8 runs (5 atoms): from 6 s (432 k-points, light settings) to 13 s (432 k-points, spin-polarised, light settings) on 4 vCPUs (AMD EPYC), summing to 80 s.", "r²SCAN+rVV10 single point, 8 runs: from 6 s (10 atoms, 196 k-points, spin-polarised, light settings) to 7.5 min (60 atoms, 48 k-points, spin-polarised) on 16 vCPUs (AMD EPYC), summing to 13 min.", "r²SCAN+rVV10 relaxation, 4 runs: from 10 s (5 atoms, 432 k-points, 8 steps) to 10 min (60 atoms, 3×3×3 k-mesh, spin-polarised, 5 steps) on 16 vCPUs (AMD EPYC), summing to 16 min.", "r²SCAN+rVV10 relaxation, 3 runs (5 atoms): from 10 s (147 k-points, 6 steps) to 23 s (100 k-points, spin-polarised, 10 steps) on 4 vCPUs (AMD EPYC), summing to 51 s.", "r²SCAN+rVV10 single point with band energies (5 atoms, 432 k-points, bands at 267 k-points): 7 s on 16 vCPUs (AMD EPYC).", "The learned potential PET-OMat, relaxations of the shaken end members, with the choice of their supercell (60 atoms): 2.2 min on 4 vCPUs (AMD EPYC).", "icet and the learned potential PET-OMat, search for a special quasirandom structure, and its relaxation to start DFT from (60 atoms): 74 s on 4 vCPUs (AMD EPYC).", "r²SCAN+rVV10 relaxation, unconverged, 2 runs (60 atoms, 3×3×3 k-mesh, 6 steps): 6.9 min and 16 min (spin-polarised) on 16 vCPUs (AMD EPYC).", "Together these used 14 vCPU-hours.", "Of these, the runs added for a random alloy's supercell (methods run: r²SCAN+rVV10, a learned potential) used 14 vCPU-hours.", "A calculation may also rest on runs that weren't added for it.", "Its runs, timed or not, include those on its pure end members."]}}